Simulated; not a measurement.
{"step": "Ta(NH)Br2* → Ta(HBr)NBr*", "face": "ε-TaN(10-11)", "about": "Part of a network of reactions for the thermal atomic layer deposition of TaN on itself. The slab was cut from the crystal at rev-vdW-DF2's lattice (a = 5.210, c = 2.913 Å), and is 9.2 Å thick, with its lowest 58% of atoms held and N outermost. In rev-vdW-DF2 it had the lowest surface energy of 12 endings with the film's own formula, of 4 low-index faces that aren't polar, each in its smallest cell. In rev-vdW-DF2's tests of this slab with Cl, CO and an adatom, a finer k-mesh than the energies' moved an energy of adsorption by up to 0.02 eV (0.7%), a wider cell (where the site was the same) by 0.006 eV (0.3%), and more held layers by 0.03 eV (1.1%), where the percentages are of those energies' mean size. Vibrations are taken on a rigid slab, so by the reduced mass the stretch of a bond to one of its N, other than H's, can be a quarter or more too low. The film is taken to be this form of the crystal, though it may grow in another, or be amorphous.", "method": "Plane-wave PAW DFT in our DFT code. rev-vdW-DF2 made the structures and vibrations, from starts that learned potentials proposed, and r²SCAN+rVV10, optB88-vdW and RPBE are single points on those structures. optB88-vdW is close kin to rev-vdW-DF2, so their agreement shows little, and RPBE has no dispersion, so it binds large fragments too weakly. A star marks what is adsorbed. Each fragment is alone in its cell on a clean face, where a film that grows is crowded and rough. Energies are electronic, with no zero-point energy unless they say so. The slab is Ta48N48, with its lowest 56 atoms held, in a cell of 1.12 nm² by 27.5 Å, with a dipole correction. Its k-mesh is 2×2 shifted for structures and 3×3 shifted for energies, which are extrapolated from a Gaussian smearing of 0.2 eV. Each energy had a search for lower electronic states. rev-vdW-DF2's also tested for a magnet, and the other methods have spin only where it found one. Wavenumbers are with the slab held still, so by the reduced mass the stretch of a bond to one of its atoms is too low, by up to about half where that atom is much the lighter. Reactants and products are each at their lowest found, and apart, from runs that aren't among those timed here. Atoms count as bonded within 1.22 times the sum of their covalent radii plus 0.1 Å, and hollows of different stacking aren't told apart.", "search": "The learned potential PET-MAD began 18 scans and 40 guesses with the bonds half made, and refined the lowest, which it also tried at 24 other places. Another learned potential climbed from 32 copies of the lowest tops. DFT tried 3 of the lowest paths, and a lower one may exist. Moves between sites and conformers are taken to be faster than the step. One calculator jumped between all these structures, which is the likely cause of any warning on its trajectory's energy.", "known_errors": ["Against 15 barriers of small molecules on Ru, Rh, Ir and NiAl, derived from measurements (three are those of functionals that match molecular beams, one of them RPBE), the mean absolute error was 0.41 eV (46% of the mean size) in rev-vdW-DF2, 0.50 (55%) in r²SCAN+rVV10, 0.35 (39%) in optB88-vdW and 0.16 (18%) in RPBE. On average rev-vdW-DF2 put the 7 from the gas 0.56 eV (77%) too low, the 5 splittings on the surface 0.29 eV (31%) too low and the 3 recombinations 0.28 eV (22%) too high. In rev-vdW-DF2, 29 differences between them of over 0.2 eV (0.87 on average) were 58% off, and 86% had the right sign. So rev-vdW-DF2 missed our pass mark (0.2 eV and 25%, with differences under 50% off and 85% right in sign). RPBE met it. Trends between faces are barely tested. No measured case had a halogen, a precursor or a large ligand, or was on Mo or a silicide.", "In all 26 whole reactions that were checked against tabulated enthalpies (of metal halides, carbonyls and RuO₄), all four methods put the way from the gaseous precursor to the film too far uphill, by a mean 1.6 to 1.9 eV a molecule (47% to 57% of the mean size). Their spread doesn't show this error, and how it's shared among the steps is unknown.", "A random 162 steps were searched again on PET-MAD alone, about three times as hard and from another seed. In rev-vdW-DF2 its top was over 0.1 eV lower (about 14% of a typical barrier) in 24, and that much higher in 11. Only 10 of the lower ones were converged saddles that lead to the products, and those were at most 0.5 eV lower.", "As a test of the program alone, VASP made r²SCAN+rVV10 single points on the same structures for 1099 steps of smaller fragments without spin. Its barriers differed from our DFT code's by a mean 0.004 eV (0.6% of their mean size), and by at most 0.03."], "outcome": "On the lowest proposed path DFT couldn't converge this step's saddle, so the barrier is only an estimate, which may be too high or too low. The top is no stationary point: DFT relaxed it with its reacting coordinates held where PET-MAD's path was highest, and with springs on any other bond within the adsorbate that was about to part. ", "reaction_energy_eV": {"rev-vdW-DF2": 2.26, "r²SCAN+rVV10": 2.42, "optB88-vdW": 2.27, "RPBE": 2.18, "range": "0.24 eV, 11% of their mean size (0.16 eV without RPBE)", "signs": "agree"}, "in_rev-vdW-DF2": {"apart": {"Ta(NH)Br2*": "Ta to 1 N and 4 Ta; Br to 1 Ta; N to 2 Ta", "Ta(HBr)NBr*": "Ta to 1 N and 4 Ta; Br to 1 Ta; N to 2 Ta"}, "at_the_top": {"bonds_to_the_slab_Å": {"Ta1–N(s)": [1.99, 2.07], "Ta1–Ta(s)": [2.87, 2.99, 3.01, 3.5], "N4–Ta(s)": [2.13, 2.26]}, "own_bonds_Å": {"Ta1–Br2": 2.95, "Ta1–Br3": 2.53, "Ta1–N4": 1.89, "Br2–H5": 1.43}, "bader_charge_e": 0.05, "bader_charges_e": {"Ta1": 1.99, "Br2": -0.11, "Br3": -0.6, "N4": -1.39, "H5": 0.16}, "work_function_eV": {"clean": 4.28, "with_it": 3.9}, "d_band_centre_of_the_bonded_atoms_when_clean_eV": 0.95, "largest_move_of_a_slab_atom_Å": 0.17, "wavenumbers_cm-1": "239i 14 29 37 50 87 102 153 160 233 315 330 475 673 2479", "structure_Å": "Ta1 0.00 0.00 1.05; Br2 -0.56 -1.49 3.53; Br3 0.43 2.01 2.52; N4 1.48 -1.14 0.77; H5 0.00 -2.64 2.86; Ta(s) -1.66 0.32 -1.26; Ta(s) 0.29 2.94 -0.84; Ta(s) 0.39 -2.35 -0.79; N(s) 0.43 0.89 -0.77; Ta(s) 2.56 0.20 -0.49; N(s) -1.23 -1.28 0.15"}}, "run_times": ["a search for a fragment's poses with the learned potential PET-MAD (101 atoms): 458 s on 16 vCPUs (AMD EPYC).", "a search for a step's saddles with the learned potential PET-MAD (101 atoms): 1,716 s on 16 vCPUs (AMD EPYC).", "rev-vdW-DF2 search for a saddle and its ends in our DFT code, with the learned potential PET-MAD choosing the steps (101 atoms): 3,184 s on 16 vCPUs (Intel Xeon).", "rev-vdW-DF2 relaxation of a slab in our DFT code (96 atoms): 72 s on 16 vCPUs (AMD EPYC).", "rev-vdW-DF2 single point on a slab in our DFT code, with a search for lower electronic states, 3 runs (96 to 101 atoms): 88 to 1,144 s each on 16 vCPUs (AMD EPYC, Intel Xeon).", "r²SCAN+rVV10 single point on a slab in our DFT code, with a search for lower electronic states, 2 runs (96 to 101 atoms): 280 to 362 s each on 16 vCPUs (AMD EPYC).", "optB88-vdW single point on a slab in our DFT code, with a search for lower electronic states, 2 runs (96 to 101 atoms): 99 to 127 s each on 16 vCPUs (AMD EPYC, Intel Xeon).", "RPBE single point on a slab in our DFT code, with a search for lower electronic states, 2 runs (96 to 101 atoms): 88 to 103 s each on 16 vCPUs (AMD EPYC, Intel Xeon).", "searches for saddles and their ends with a learned potential, and not DFT (101 atoms): 41 s on one shared H100.", "rev-vdW-DF2 force constants of an adsorbate by finite differences in our DFT code (101 atoms): 941 s on 16 vCPUs (Intel Xeon)."]}